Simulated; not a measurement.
{"formula": "CaLaB12", "space_group": "Fm-3m", "property": "plasma frequency and Fermi velocity", "method": {"name": "r²SCAN", "program": "The DFT code and BoltzTraP2 26.3.1", "known_error": "In our tests on 28 metals, its plasma frequencies missed the measured ones by 13% in the median and were mostly too high, most of all in the magnets Fe and FeSn, at 1.7 and 2.6 times the measured."}, "notes": ["BoltzTraP2 interpolated the bands from 145 irreducible k-points. The sums over the Fermi surface are at 300 K, without spin–orbit coupling. The plasma frequency is Drude's, unscreened. All electrons are taken to have one mean free path λ, which isn't calculated. Correlations that make electrons heavier are left out."], "values": {"plasma_frequency_eV": 3.99, "rms_fermi_velocity_1e5_m_per_s": 8.93, "resistivity_times_mean_free_path_1e-16_ohm_m2": 27.9}, "structure": {"cell": {"a": 8.286}, "sites": [["Ca", "4a", 0, 0, 0], ["La", "4b", 0.5, 0.5, 0.5], ["B", "48g", 0.1004, 0.25, 0.25]], "relaxed_in": "r²SCAN", "starting_structure": "a calculated one from the Alexandria database"}, "ground_state": {"method": "r²SCAN", "program": "dft", "energy_above_hull_meV_per_atom": 1, "magnetic_order": "none"}, "notes_on_the_results": {"notes": ["On their own k-mesh, these sums have 0.078 states per eV and atom at the Fermi level."]}, "run_times": {"this_property": ["r²SCAN single point with band energies, 2 runs (14 atoms, 7×7×7 k-mesh): 8 s (bands at 29 k-points) and 10 s (bands at 56 k-points) on 4 vCPUs (AMD EPYC).", "r²SCAN single point with band energies, 3 runs (14 atoms, 7×7×7 k-mesh): from 6 s (bands at 145 k-points) to 10 s (bands at 320 k-points) on 16 vCPUs (AMD EPYC), summing to 24 s.", "BoltzTraP2, band interpolation and Boltzmann transport, 3 runs (14 atoms, 2 bands): from 7 s (29 irreducible k-points) to 7 s (145 irreducible k-points) on 4 vCPUs (AMD EPYC), summing to 21 s.", "Together these used 9.0 vCPU-minutes."]}}